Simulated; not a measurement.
{"formula": "NaOsCl6", "space_group": "R-3", "property": "band gap", "method": {"name": "HSE06, without phonons or spin–orbit coupling", "program": "dft", "known_error": "In our one test on a magnet of a 4d or 5d metal HSE06's gap was about 2 eV wider than the measured one, and in 44 magnetic insulators of 3d metals it missed by 0.7 eV on average."}, "notes": ["Whether the gap is direct is judged in the zone of the magnetic cell, which is twice as large as the crystal's primitive cell and folds its bands.", "Spin–orbit coupling, which is left out, may change this gap.", "The remaining notes are on the crystal's structure and ground state.", "The magnetic orders were compared without spin–orbit coupling, which is strong on Os, and can change which is lowest.", "r²SCAN+rVV10 can choose the wrong magnetic order, or give one to a crystal that really has none."], "caution": "The crystal's structure or ground state is in some doubt; see the notes after the results.", "values": {"band_gap_eV": 2.06, "gap_type": "indirect", "least_direct_gap_eV": 2.12, "band_gap_with_spin_orbit_eV": null}, "structure": {"cell": {"a": 6.222, "c": 17.326}, "sites": [["Na", "3a", 0, 0, 0], ["Os", "3b", 0, 0, 0.5], ["Cl", "18f", 0.0315, 0.3182, 0.4237]], "relaxed_in": "r²SCAN+rVV10", "starting_structure": "a calculated one, made by putting other elements into a structure from the Materials Project or the Crystallography Open Database and relaxing it with the learned potential PET-OMat"}, "ground_state": {"method": "r²SCAN+rVV10", "program": "dft", "energy_above_hull_meV_per_atom": 15, "band_gap_eV": 1.06, "band_gap_with_spin_orbit_eV": 0.93, "magnetic_order": "antiferromagnetic"}, "notes_on_the_results": {"notes": ["HSE06 with spin–orbit coupling isn't set up here for magnets. The change that the coupling makes in r²SCAN+rVV10 would leave a gap of 1.93 eV, but what it does to this partly filled shell there needn't hold in HSE06.", "The remaining notes are on the crystal's structure and ground state.", "The crystal lies 15 meV per atom above another structure of this formula, one from OQMD in space group P4_2/m."]}, "run_times": {"this_property": ["HSE06 single point with band energies (16 atoms, 18 k-points, bands at 9 k-points, spin-polarised): 31 s on 16 vCPUs (AMD EPYC 9R45)."]}}